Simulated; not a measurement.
{"formula": "Ag2SbBr6", "space_group": "Pnnm", "property": "plasma frequency and Fermi velocity", "method": {"name": "r²SCAN+rVV10", "program": "The DFT code and BoltzTraP2 26.3.1", "known_error": "In our tests on 28 metals, its plasma frequencies missed the measured ones by 13% in the median and were mostly too high, most of all in the magnets Fe and FeSn, at 1.7 and 2.6 times the measured."}, "notes": ["BoltzTraP2 interpolated the bands from 198 irreducible k-points. The sums over the Fermi surface are at 300 K, without spin–orbit coupling. The plasma frequency is Drude's, unscreened. All electrons are taken to have one mean free path λ, which isn't calculated. Correlations that make electrons heavier are left out."], "caution": "The crystal's structure or ground state is in some doubt; see the notes after the results.", "values": {"plasma_frequency_eV": 1.07, "rms_fermi_velocity_1e5_m_per_s": 1.2, "resistivity_times_mean_free_path_1e-16_ohm_m2": 54.8, "lowest_plasma_frequency_eV": 0.87, "highest_plasma_frequency_eV": 1.16, "resistivity_times_mean_free_path_along_best_axis_1e-16_ohm_m2": 45.3, "resistivity_times_mean_free_path_along_worst_axis_1e-16_ohm_m2": 78.5}, "structure": {"cell": {"a": 6.342, "b": 6.82, "c": 11.945}, "sites": [["Ag", "4e", 0, 0, 0.1671], ["Sb", "2c", 0, 0.5, 0], ["Br", "4g", 0.2562, 0.1745, 0], ["Br", "8h", 0.247, 0.6657, 0.1649]], "relaxed_in": "r²SCAN+rVV10", "starting_structure": "a calculated one from the Alexandria database"}, "ground_state": {"method": "r²SCAN+rVV10", "program": "dft", "energy_above_hull_meV_per_atom": 22, "magnetic_order": "none"}, "notes_on_the_results": {"notes": ["The plasma frequency is 1.16 eV along b, 1.14 along a and 0.87 along c, with a root mean square of 1.07. On their own k-mesh, these sums have 0.87 states per eV and atom at the Fermi level.", "The resistivity times λ is 45.3 × 10⁻¹⁶ Ω m² along b, 50.1 along a and 78.5 along c, with a harmonic mean of 54.8.", "The remaining notes are on the crystal's structure and ground state.", "In our runs, under 1% of the halogen-rich crystals that began from a measured structure were metals without moments. So the real crystal may distort, split its valences or take moments, and have a gap, though HSE06 seldom opened one in such a metal's own structure."]}, "run_times": {"this_property": ["r²SCAN+rVV10 single point with band energies, 5 runs (18 atoms, 90 k-points): from 27 s (bands at 80 k-points) to 2.1 min (bands at 320 k-points) on 16 vCPUs (Intel Xeon), summing to 4.2 min.", "BoltzTraP2, band interpolation and Boltzmann transport, 3 runs (18 atoms, 6 bands): from 2 s (36 irreducible k-points) to 2 s (198 irreducible k-points) on 4 vCPUs (AMD EPYC), summing to 6 s.", "Together these used 68 vCPU-minutes."]}}